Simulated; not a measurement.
{"material": "amorphous C₆₀H₂₆N₇Si₇ at 2.591 g/cm³", "family": "covalent amorphous films", "design": {"base": "C", "second": "H", "second_percent": 26, "third": "Si", "third_percent": 7, "fourth": "N", "fourth_percent": 7, "packing": 92}, "nominal_atomic_percent": {"C": 60.0, "H": 26.0, "N": 7.0, "Si": 7.0}, "method": "One cell of this glass, which learned potentials quenched from the melt and DFT then relaxed. One cell's values scatter about the glass's. Springs hindered gas molecules from forming while it was hot, and where there is Si they also hinder any O from bonding to C or H. The density is an input. So fast a quench leaves far more dangling bonds than a real film has, and the composition may really crystallise or unmix. VASP then calculated the cells in r²SCAN+rVV10 at one k-point, without spin. A cell counts as relaxed if no force is over 0.15 eV/Å. A learned potential proposes how the ions follow a strain or a field, and directions in which it slides are pinned. That can leave one cell's modulus a fifth too high. The moduli are Voigt's averages, an upper bound. Neighbours are counted within 0.4 Å of the sum of their covalent radii but not across four-membered rings, and their means are over the atoms other than hydrogen. The mean bond length averages each kind of bond's median, and leaves out bonds to hydrogen. The formation energy is from the elements' crystals and molecules, whose runs had their own cutoff and k-meshes, with no correction. The electrons' responses are plain r²SCAN's. The spectrum is of independent electrons on a finer mesh, with the empty bands raised by HSE06's shift. The index is at 633 nm, from ε∞ in a finite field, with that spectrum's dispersion. A defect's absorption can pull a cell's index below √ε∞.", "check_against_measurements": {"summary": "Against measurements on deposited films, at their measured densities, this method's mean error, and its root-mean-square error in a change, were: Young's modulus 15% high and 31% (9 cases, and 4 with no value); index 31% high and 76% (10 cases, and 7 with no value); dielectric constant κ 4% low and 23% (13 cases, and 1 with no value). Over amorphous materials of all sorts, they were 1% high and 2% for 50 bond lengths, and 1% high and 13% for 53 coordination numbers. The index did no better than predicting no change. No formation energy or thermal conductivity was compared.", "properties": {"Young's modulus": {"bar": "missed, with an error in a change of 31%, against a bar of 22% and 143% for predicting no change", "least_change_taken_as_resolved": "37%"}, "dielectric constant κ": {"bar": "missed, with an error in a change of 23%, against a bar of 15% and 40% for predicting no change", "least_change_taken_as_resolved": "27%"}, "mean bond length": {"bar": "missed, with an error in a change of 2.7% among films, against a bar of 2% and 22% for predicting no change", "least_change_taken_as_resolved": "4%"}, "mean coordination number": {"bar": "missed, with an error in a change of 13% (15% among films), against a bar of 10% and 69% for predicting no change", "least_change_taken_as_resolved": "17%"}}, "failed": {"refractive index": "an error in a change of 76%, against a bar of 3.5% and 18% for predicting no change"}}, "atoms_in_the_cell": {"C": 72, "H": 31, "N": 9, "Si": 8}, "density_g_per_cm3": 2.591, "youngs_modulus_gpa": 290.952, "mean_coordination": 3.494, "mean_bond_length_angstrom": 1.546, "formation_energy_ev_per_atom": 0.205, "pressure_gpa": 16.974, "bulk_modulus_gpa": 214.485, "shear_modulus_gpa": 114.196, "hse06_gap_between_levels_at_gamma_ev": 0.413, "failures": ["It gave no response to a field. Its gap in r²SCAN is under 0.25 eV, which is too narrow for a finite field."], "structure_from_the_learned_potential": {"cubic_cell_side_angstrom": 9.279, "positions_angstrom": {"C": [[0.411, 2.78, 3.291], [7.045, 7.358, 4.201], [6.918, 6.198, 3.303], [2.278, 4.036, 3.816], [3.136, 7.514, 4.624], [1.73, 7.508, 0.946], [2.81, 2.492, 8.958], [2.981, 1.453, 0.611], [3.985, 6.201, 1.248], [5.573, 2.3, 7.504], [7.918, 5.863, 0.45], [6.002, 7.255, 0.256], [3.44, 7.159, 8.365], [3.844, 7.476, 3.31], [5.119, 5.955, 0.219], [0.746, 1.426, 8.176], [4.297, 5.854, 8.151], [0.053, 1.717, 5.823], [8.805, 0.273, 0.762], [3.652, 1.742, 4.946], [0.222, 3.98, 2.515], [4.09, 8.458, 8.534], [7.545, 0.978, 0.383], [1.01, 2.737, 5.712], [5.901, 7.374, 6.37], [8.463, 9.148, 7.115], [9.16, 1.082, 7.082], [1.99, 8.717, 1.813], [0.752, 0.747, 0.122], [4.193, 6.181, 2.586], [2.755, 6.61, 0.469], [9.255, 5.885, 0.449], [8.881, 0.358, 2.325], [6.025, 2.576, 8.729], [7.461, 9.061, 2.476], [0.781, 4.718, 0.152], [0.139, 3.61, 1.041], [8.637, 1.213, 4.68], [2.125, 5.369, 9.063], [0.42, 7.227, 0.588], [3.319, 8.594, 2.469], [5.319, 8.569, 0.061], [7.852, 0.111, 4.851], [1.918, 0.621, 0.87], [7.364, 2.394, 0.035], [5.838, 4.695, 0.422], [5.291, 0.278, 1.199], [2.263, 8.517, 6.601], [4.174, 0.386, 5.365], [1.724, 2.398, 8.001], [4.211, 1.414, 1.381], [3.733, 3.509, 8.924], [1.718, 3.176, 6.828], [4.753, 2.805, 1.617], [7.246, 7.327, 5.687], [3.2, 8.564, 5.452], [2.525, 4.41, 6.844], [0.737, 8.755, 2.754], [7.194, 4.674, 0.468], [8.779, 1.681, 3.252], [2.392, 1.638, 4.145], [5.08, 3.418, 0.282], [1.484, 2.861, 4.282], [7.379, 7.179, 0.351], [7.216, 8.662, 3.822], [4.315, 0.32, 2.35], [8.576, 8.059, 0.489], [6.632, 0.721, 1.612], [7.893, 8.626, 6.002], [3.269, 4.703, 8.256], [7.992, 3.476, 0.525], [1.348, 4.937, 2.934]], "H": [[2.321, 0.153, 7.18], [1.245, 8.463, 6.218], [2.999, 3.631, 3.119], [3.446, 2.308, 5.849], [4.523, 2.486, 7.345], [7.826, 2.113, 2.966], [1.927, 5.286, 2.097], [0.339, 7.754, 2.717], [6.032, 7.863, 7.325], [4.614, 0.524, 6.346], [2.584, 1.526, 3.088], [5.192, 7.941, 5.804], [6.506, 1.654, 2.159], [9.038, 7.082, 7.825], [5.973, 9.091, 8.65], [7.174, 0.464, 8.798], [3.326, 9.13, 8.883], [5.039, 0.119, 4.765], [1.861, 0.771, 4.497], [7.17, 1.7, 6.43], [4.866, 7.804, 3.542], [7.472, 8.122, 1.97], [4.414, 2.265, 4.376], [0.405, 4.343, 8.465], [4.89, 0.552, 3.234], [0.209, 7.407, 4.518], [8.504, 8.597, 8.04], [6.833, 6.586, 2.299], [4.325, 8.828, 7.549], [0.651, 2.666, 0.91], [1.028, 8.939, 3.768]], "N": [[9.262, 6.318, 7.21], [4.775, 3.437, 2.687], [4.839, 4.813, 5.184], [2.416, 7.359, 7.436], [6.241, 2.079, 6.306], [6.798, 3.662, 3.961], [6.84, 4.753, 6.711], [2.391, 6.398, 4.994], [9.008, 5.041, 4.969]], "Si": [[5.437, 4.934, 3.351], [1.572, 5.939, 7.368], [3.116, 4.86, 5.193], [8.062, 4.687, 3.571], [8.1, 5.778, 6.186], [5.402, 5.705, 6.678], [6.303, 3.603, 5.532], [0.858, 6.14, 4.277]]}}, "structure_relaxed_by_dft": {"cubic_cell_side_angstrom": 9.279, "positions_angstrom": {"C": [[0.407, 2.782, 3.28], [7.026, 7.369, 4.202], [6.911, 6.219, 3.308], [2.272, 4.042, 3.803], [3.158, 7.52, 4.634], [1.738, 7.489, 0.96], [2.82, 2.477, 8.947], [2.977, 1.458, 0.628], [4.005, 6.218, 1.264], [5.589, 2.335, 7.486], [7.925, 5.865, 0.452], [6.009, 7.256, 0.259], [3.438, 7.16, 8.378], [3.853, 7.459, 3.32], [5.122, 5.959, 0.228], [0.749, 1.403, 8.168], [4.296, 5.85, 8.162], [0.06, 1.697, 5.816], [8.808, 0.256, 0.757], [3.643, 1.752, 4.931], [0.239, 3.98, 2.511], [4.094, 8.46, 8.519], [7.554, 0.979, 0.374], [1.014, 2.723, 5.711], [5.913, 7.371, 6.401], [8.416, 9.157, 7.118], [9.147, 1.076, 7.083], [1.989, 8.717, 1.831], [0.762, 0.723, 0.12], [4.189, 6.159, 2.62], [2.783, 6.617, 0.476], [9.267, 5.881, 0.455], [8.874, 0.324, 2.302], [6.02, 2.579, 8.729], [7.436, 9.059, 2.467], [0.795, 4.71, 0.154], [0.142, 3.594, 1.042], [8.643, 1.207, 4.67], [2.148, 5.352, 9.1], [0.443, 7.217, 0.57], [3.327, 8.589, 2.47], [5.324, 8.578, 0.051], [7.829, 0.125, 4.842], [1.919, 0.626, 0.891], [7.369, 2.392, 0.033], [5.842, 4.697, 0.428], [5.288, 0.29, 1.184], [2.252, 8.517, 6.605], [4.17, 0.406, 5.383], [1.732, 2.378, 8.001], [4.217, 1.415, 1.395], [3.737, 3.508, 8.911], [1.718, 3.168, 6.83], [4.754, 2.8, 1.622], [7.238, 7.334, 5.683], [3.199, 8.57, 5.458], [2.503, 4.411, 6.856], [0.727, 8.722, 2.758], [7.2, 4.677, 0.467], [8.782, 1.669, 3.232], [2.386, 1.64, 4.121], [5.075, 3.413, 0.284], [1.479, 2.861, 4.275], [7.39, 7.18, 0.348], [7.188, 8.679, 3.817], [4.326, 0.33, 2.359], [8.583, 8.047, 0.47], [6.636, 0.737, 1.597], [7.868, 8.637, 5.996], [3.269, 4.704, 8.252], [7.999, 3.474, 0.523], [1.351, 4.946, 2.939]], "H": [[2.319, 0.157, 7.179], [1.233, 8.467, 6.217], [3.024, 3.654, 3.125], [3.432, 2.331, 5.829], [4.544, 2.576, 7.311], [7.83, 2.101, 2.935], [1.908, 5.354, 2.114], [0.349, 7.708, 2.72], [6.094, 7.755, 7.399], [4.566, 0.56, 6.382], [2.593, 1.54, 3.065], [5.202, 7.999, 5.906], [6.506, 1.675, 2.141], [9.037, 7.137, 7.774], [5.97, 9.09, 8.622], [7.175, 0.462, 8.788], [3.322, 9.128, 8.851], [5.05, 0.126, 4.807], [1.85, 0.765, 4.454], [7.204, 1.746, 6.439], [4.888, 7.791, 3.528], [7.398, 8.119, 1.971], [4.401, 2.271, 4.349], [0.421, 4.337, 8.463], [4.899, 0.563, 3.246], [0.204, 7.412, 4.558], [8.443, 8.592, 8.033], [6.83, 6.582, 2.292], [4.335, 8.795, 7.525], [0.652, 2.65, 0.916], [0.99, 8.915, 3.784]], "N": [[9.255, 6.325, 7.212], [4.806, 3.44, 2.696], [4.839, 4.779, 5.203], [2.408, 7.357, 7.442], [6.253, 2.078, 6.296], [6.815, 3.661, 3.951], [6.848, 4.75, 6.69], [2.404, 6.4, 4.995], [9.009, 5.034, 4.966]], "Si": [[5.45, 4.928, 3.359], [1.56, 5.938, 7.406], [3.112, 4.849, 5.194], [8.067, 4.708, 3.556], [8.106, 5.776, 6.185], [5.398, 5.696, 6.684], [6.297, 3.604, 5.515], [0.863, 6.148, 4.292]]}}, "run_times": ["melt and quenches on learned NEPs in LAMMPS, and an anneal on PET-MAD-S 1.6, 6 runs (120 to 123 atoms): 4,158 to 10,846 s each on 4 vCPUs (AMD EPYC, Intel Xeon).", "r²SCAN+rVV10 relaxation in VASP, 5 runs (120 to 123 atoms): 336 to 578 s each on 16 vCPUs (AMD EPYC, Intel Xeon).", "r²SCAN response to a field in VASP (120 atoms): 1,168 s on 16 vCPUs (AMD EPYC).", "r²SCAN+rVV10 force constants in VASP (120 atoms): 591 s on 16 vCPUs (AMD EPYC).", "r²SCAN+rVV10 elastic constants in VASP, 5 runs (120 to 123 atoms): 512 to 1,004 s each on 16 vCPUs (AMD EPYC, Intel Xeon).", "HSE06 levels in VASP, 3 runs (120 to 122 atoms): 72 to 552 s each on 16 vCPUs (AMD EPYC, Intel Xeon).", "r²SCAN optical spectrum in VASP, 3 runs (120 to 122 atoms): 423 to 512 s each on 16 vCPUs (AMD EPYC, Intel Xeon).", "r²SCAN response to a field in VASP, with no result, 2 runs: 38 to 60 s each on 16 vCPUs (AMD EPYC, Intel Xeon)."]}